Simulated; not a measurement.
{"formula": "Co4Pt5", "space_group": "I4/mmm", "property": "dilute substitutional solute", "of": {"solute": "Al"}, "method": {"name": "r²SCAN supercell, relaxed in a fixed cell and corrected for its strain", "program": "dft", "known_error": "In pure non-magnetic metals, plain r²SCAN missed 22 measured heats of solution by 0.13 eV on average and up to 0.5, 32 changes of volume by 0.6 Å³ and up to 3.8, with transition metals' the worst, and 18 bindings with a vacancy by 0.07 eV and up to 0.2, and all three heats at saturation were 0.3 to 0.7 eV too high; no compound was checked; no magnet was checked in this functional."}, "notes": ["One atom of Al took the place of one of Co or Pt in a ferromagnetic supercell of 72 atoms that repeats every 11.0 Å, and the atoms were relaxed in the fixed cell. Each of three unlike sites was calculated.", "An element's sites are numbered in the order in which the structure lists them.", "The values leave out spin–orbit coupling.", "The remaining notes are on the crystal's structure and ground state.", "r²SCAN puts the magnetic metals Cr, Fe and Co too low in energy beside many of their compounds, so one that has been made can seem unstable, most of all where that element is among its competing phases.", "r²SCAN can give a metal moments that are too large, or that the real one lacks, and can choose the wrong order."], "values": {"replaces": "Co", "heat_of_solution_from_its_element_eV": -2.02, "chemical_potential_of_the_replaced_atom_for_that_heat_from_its_element_eV": -0.1, "heat_of_solution_at_saturation_eV": 0.38, "change_of_volume_Å3_per_solute_atom": 3.4}, "structure": {"cell": {"a": 8.137, "c": 3.7}, "sites": [["Co", "8h", 0.3247, 0.3247, 0], ["Pt", "2a", 0, 0, 0], ["Pt", "8i", 0.3235, 0, 0]], "relaxed_in": "r²SCAN", "starting_structure": "a calculated one from the Alexandria database"}, "ground_state": {"method": "r²SCAN", "program": "dft", "energy_above_hull_meV_per_atom": 38, "magnetic_order": "ferromagnetic"}, "notes_on_the_results": {"notes": ["Its heat of solution on Co is −2.02 eV, counted from fcc Al (space group Fm-3m), so dissolving it gives off heat. By these energies the host lies above a mixture of other phases, and so can't grow in equilibrium. The conditions that those would set stand in for its growth, with a chemical potential, counted from the element at 0 K, of −0.10 eV for Co. The heat would be −1.81 eV on Pt1 and −1.66 eV on Pt2. At saturation the heat on Co is 0.38 eV, with chemical potentials, counted from the elements at 0 K, of −2.40 eV for Al and −0.10 eV for Co, in equilibrium with solid Co₃Pt from the Materials Project, solid Pt₃Al from the Materials Project and solid Co₂Pt₃ from Alexandria. That heat depends on how stable solid Co₂Pt₃ really is, for which only a predicted structure was used. The higher the heat at saturation, the less dissolves. The host lies 38 meV per atom above its competing phases of other formulas, and is taken as level with them for the chemical potentials, which is a convention: setting them by the host and some of those phases could move a heat by many times that much.", "With the Al on Co, relaxing moves the nearest atoms: 4 Co by 0.09 Å outwards on average; 8 Pt by 0.01 Å inwards on average. The Al ends 0.09 Å off the site, and as nearest neighbours has 8 Pt at 2.60 to 2.72 Å and 4 Co at 2.71 to 2.85 Å. By the cell's stress and the host's bulk modulus, each atom of Al would swell the crystal by 3.4 Å³, or 25% of a mean atom's volume. The solute is set against the supercell relaxed without it, which lies 0.04 eV above the undistorted crystal. The Al has next to no moment. It changes the crystal's net moment by −2.76 μB.", "On Pt1 the Al would change the volume by −2.4 Å³, and has 4 Pt at 2.51 Å and 8 Co at 2.78 Å. On Pt2 it would change the volume by −1.2 Å³, and has 6 Pt at 2.56 to 2.80 Å and 6 Co at 2.76 Å.", "No site between the atoms was calculated. Each cell was relaxed again after the Al had been pushed 0.3 Å off its place, so that no symmetry could hold it. That gained no more than 0.02 eV. A lower form may still have been missed. Zero-point motion and the entropy of vibrations are left out."]}, "run_times": {"this_property": ["Choice of a supercell: 2 s on 16 vCPUs (Intel Xeon).", "r²SCAN single point, 7 runs (spin-polarised): from 88 s (9 atoms, 1,152 k-points) to 15 min (72 atoms, 144 k-points) on 16 vCPUs (AMD EPYC), summing to 48 min.", "r²SCAN single point (72 atoms, 144 k-points, spin-polarised): 17 min on 32 vCPUs (Intel Xeon).", "r²SCAN relaxation in a fixed cell, 10 runs (72 atoms, 16 k-points, spin-polarised): from 66 s (4 steps) to 15 min (9 steps) on 16 vCPUs (AMD EPYC), summing to 55 min.", "Together these used 36 vCPU-hours.", "Its runs, timed or not, include those on the perfect crystal, but not any shared ones behind its elements' energies and its competing phases."]}}